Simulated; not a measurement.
{"formula": "Na3Li3Fe2F12", "space_group": "Ia-3d", "property": "Bader charges", "method": {"name": "r²SCAN+U (U = 2.5 eV on Fe), with Bader's analysis of the density", "program": "our DFT code", "known_error": "In our tests on over 100 crystals, our DFT code's and VASP's mean charges of an element differed by 0.01 e in the median, and by about 0.3 e at most, in perchlorates, where our DFT code's match a calculation with all the electrons."}, "notes": ["A Bader charge is not an oxidation state: in a salt it's usually smaller, and in an alloy it also counts how the atoms share the space.", "Our own script averages the atoms' charges, and gives any maximum of the density on a bond between two like atoms of a non-metal or metalloid to those atoms.", "The remaining notes are on the crystal's structure and ground state.", "In our tests on five chlorides and bromides, the gap in r²SCAN with a U was up to 1.5 eV too narrow. We have tested no fluoride, whose gap may be several eV too narrow.", "r²SCAN+U can choose the wrong magnetic order, or give one to a crystal that really has none."], "caution": "The crystal's structure or ground state is in some doubt; see the notes after the results.", "structure": {"cell": {"a": 12.309}, "sites": [["Na", "24c", 0.125, 0, 0.25], ["Li", "24d", 0.375, 0, 0.25], ["Fe", "16a", 0, 0, 0], ["F", "96h", 0.0303, 0.0505, 0.6464]], "relaxed_in": "r²SCAN+U (U = 2.5 eV on Fe)", "starting_structure": "a measured one from the Crystallography Open Database"}, "values": {"mean_charges_e": {"Na": 0.91, "Li": 0.91, "Fe": 2.14, "F": -0.81}, "mean_basin_volumes_Å3": {"Na": 8.2, "Li": 2.9, "Fe": 7.2, "F": 15.4}}, "ground_state": {"method": "r²SCAN+U", "program": "our DFT code", "energy_above_hull_meV_per_atom": 0, "magnetic_order": "antiferromagnetic", "kind_of_order_is_decided_in_this_method": false}, "notes_on_the_results": {"notes": ["The remaining notes are on the crystal's structure and ground state.", "The magnetic order is undecided, since the lowest states are too close to rank with confidence.", "The gap depends on the order: in r²SCAN+U and on the same k-points, another state, with a net moment of 2.5 μB per formula unit, has a gap that is 0.09 eV narrower."]}, "run_times": {"this_property": ["Our DFT code, r²SCAN+U single point with Bader charges (80 atoms, 4×4×4 k-mesh, spin-polarised): 99 s on 16 vCPUs (AMD EPYC)."]}}